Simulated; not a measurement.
{"formula": "AuSn", "space_group": "P6_3/mmc", "property": "dilute substitutional solute", "of": {"solute": "Sb"}, "method": {"name": "r²SCAN supercell, relaxed in a fixed cell and corrected for its strain", "program": "dft", "known_error": "In pure non-magnetic metals, plain r²SCAN missed 22 measured heats of solution by 0.13 eV on average and up to 0.5, 32 changes of volume by 0.6 Å³ and up to 3.8, with transition metals' the worst, and 18 bindings with a vacancy by 0.07 eV and up to 0.2, and all three heats at saturation were 0.3 to 0.7 eV too high; no compound was checked."}, "notes": ["One atom of Sb took the place of one of Sn or Au in a supercell of 48 atoms that repeats every 10.4 Å, and the atoms were relaxed in the fixed cell. Each of two unlike sites was calculated.", "No site between the atoms was calculated. Each relaxation kept its starting symmetry, so a lower form with less would have been missed. Zero-point motion and the entropy of vibrations are left out.", "The values leave out spin–orbit coupling."], "structure": {"cell": {"a": 4.355, "c": 5.602}, "sites": [["Au", "2a", 0, 0, 0], ["Sn", "2c", "1/3", "2/3", 0.25]], "relaxed_in": "r²SCAN", "starting_structure": "a measured one from the Crystallography Open Database"}, "values": {"replaces": "Sn", "heat_of_solution_from_its_element_eV": 0.01, "chemical_potential_of_the_replaced_atom_for_that_heat_from_its_element_eV": -0.26, "heat_of_solution_at_saturation_eV": 0.09, "change_of_volume_Å3_per_solute_atom": 1.7}, "ground_state": {"method": "r²SCAN", "program": "dft", "energy_above_hull_meV_per_atom": 0, "magnetic_order": "none"}, "notes_on_the_results": {"notes": ["Its heat of solution on Sn is 0.01 eV, counted from rhombohedral Sb (space group R-3m). That is for the growth of the host that favours the solute most, with a chemical potential, counted from the element at 0 K, of −0.26 eV for Sn, in equilibrium with elemental Au. It would be 1.02 eV on Au, in the growth that favours each. At saturation the heat on Sn is 0.09 eV, with chemical potentials, counted from the elements at 0 K, of −0.08 eV for Sb and −0.26 eV for Sn, in equilibrium with elemental Au and solid AuSnSb (structure by analogy). The higher that is, the less dissolves.", "Relaxing moves the nearest atoms: 6 Au by 0.02 Å outwards on average. By the cell's stress and the host's bulk modulus, each atom of Sb would swell the crystal by 1.7 Å³, or 8% of a mean atom's volume. No moment was put on the solute."]}, "run_times": {"this_property": ["Choice of a supercell: 3 s on 16 vCPUs (Intel Xeon).", "r²SCAN single point, 3 runs (4 atoms, 1,536 k-points): 12 to 15 s each on 4 vCPUs (AMD EPYC), summing to 41 s.", "r²SCAN single point, 2 runs (48 atoms, 128 k-points): 63 s to 1.9 min each on 16 vCPUs (AMD EPYC).", "r²SCAN relaxation in a fixed cell, 4 runs (48 atoms, 3×3×3 k-mesh): from 21 s (5 steps) to 62 s (3 steps) on 16 vCPUs (AMD EPYC), summing to 2.5 min.", "Together these used 90 vCPU-minutes.", "Its runs, timed or not, include those on the perfect crystal, but not any shared ones behind its elements' energies and its competing phases."]}}